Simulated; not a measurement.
{"formula": "GdCu6", "space_group": "Pnma", "property": "relaxed structure and formation energy", "method": {"name": "r²SCAN", "program": "dft", "known_error": "On alloys and other crystals with few anions or none in our tests, it missed measured formation enthalpies by 0.05 eV per atom and volumes by 1.5% on average. Its competing phases and elements may have used any of our builds. Put on one zero, their energies agreed within 0.13 meV per atom in nine of ten, but about one magnetic run in fifty ended in another state."}, "notes": ["A learned potential took the relaxation's first steps, and DFT finished it. No distortion of lower symmetry was looked for, except any that an order of spins or orbitals brings, so the crystal may be unstable against one.", "The hull is built from a list of measured and predicted phases of these elements, in the same method. Most of those were relaxed by a learned potential and then loosely by DFT, which in a few left the potential's cell as it was.", "In our tests the cohesive energies of 22 transition metals missed by 0.4 eV per atom on average, and a compound carries its elements' errors in proportion.", "The states at the Fermi level are averaged over about 0.1 eV.", "A label such as Cu1 counts that element's sites, in the structure's order.", "The formation energy is relative to ferromagnetic hcp Gd and fcc Cu.", "Our list of phases has no other structure of this formula, so none was compared.", "r²SCAN can choose the wrong magnetic order in a metal."], "caution": "Some of these results are doubtful; see the notes after them.", "structure": {"cell": {"a": 7.963, "b": 4.965, "c": 9.99}, "sites": [["Gd", "4c", 0.2406, 0.25, 0.0645], ["Cu", "4c", 0.0975, 0.25, 0.5162], ["Cu", "4c", 0.183, 0.25, 0.7542], ["Cu", "4c", 0.3538, 0.25, 0.3573], ["Cu", "4c", 0.4397, 0.25, 0.5945], ["Cu", "8d", 0.0656, 0.0053, 0.3083]], "relaxed_in": "r²SCAN", "before_relaxation": {"source": "a calculated one from the Materials Project", "space_group": "Pnma", "cell": {"a": 8.027, "b": 5.058, "c": 9.983}, "sites": [["Gd", "4c", 0.2409, 0.25, 0.0648], ["Cu", "4c", 0.1042, 0.25, 0.5185], ["Cu", "4c", 0.1858, 0.25, 0.7588], ["Cu", "4c", 0.3517, 0.25, 0.3546], ["Cu", "4c", 0.4382, 0.25, 0.5941], ["Cu", "8d", 0.0618, 0.0071, 0.309]]}}, "values": {"formation_energy_eV_per_atom": -0.128, "energy_above_hull_meV_per_atom": 15, "cohesive_energy_eV_per_atom": 4.04, "band_gap_eV": 0.0, "states_at_fermi_level_per_eV_per_atom": 0.39, "unenhanced_sommerfeld_coefficient_mJ_per_K2_per_mol_of_atoms": 0.91, "density_g_per_cm3": 9.06, "volume_Å3_per_atom": 14.11, "magnetic_order": "antiferromagnetic", "kind_of_order_is_decided_in_this_method": false, "net_moment_μB_per_formula_unit": 0.0, "dimensions_of_bonding": 3, "is_polar": false, "nearest_neighbours_Å": {"Cu–Cu": 2.42, "Gd–Cu": 2.84}, "neighbours": {"Gd": "19 Cu at 2.84 to 3.32 Å", "Cu1": "9 Cu at 2.42 to 2.95 Å and 3 Gd (2 at 2.84 and 1 at 2.95 Å)", "Cu2": "9 Cu at 2.43 to 2.70 Å and 3 Gd (1 at 3.13 and 2 at 3.18 Å) [icosahedron]", "Cu3": "10 Cu at 2.47 to 3.02 Å and 4 Gd (1 at 3.06, 1 at 3.18 and 2 at 3.32 Å)", "Cu4": "8 Cu at 2.46 to 3.02 Å and 3 Gd (1 at 2.87 and 2 at 2.88 Å)", "Cu5": "9 Cu at 2.42 to 2.66 Å and 3 Gd (1 at 3.06, 1 at 3.13 and 1 at 3.25 Å) [icosahedron]"}, "lowest_mixture_of_other_formulas": [{"formula": "GdCu5", "space_group": "P6/mmm", "share_of_atoms": 0.857, "formation_energy_eV_per_atom": -0.167, "structure_is_from": "the Materials Project"}, {"formula": "Cu", "share_of_atoms": 0.143}], "energy_above_that_mixture_meV_per_atom": 15}, "measured": ["The measured magnetic order is antiferromagnetic, at 2 K, by neutron diffraction, on a powder (Devishvili, thesis, 2010).", "The measured Néel temperature is 16 K, from susceptibility and magnetisation, on a single crystal (quoted by Devishvili, thesis, 2010).", "A real order can be non-collinear, or repeat over a longer distance than any of the few arrangements that are calculated."], "notes_on_the_results": {"notes": ["The relaxed crystal is itself among the listed phases, one from the Materials Project, and the Materials Project or the COD lists a sample in its space group.", "The magnetic order is undecided, since the lowest states are too close to rank with confidence."]}, "run_times": {"relaxation_and_ground_state": ["The learned potential PET-OMat, first guess at the structure, which DFT may not use (28 atoms): 16 s on 4 vCPUs (AMD EPYC).", "r²SCAN single point, 20 runs (spin-polarised): from 24 s (28 atoms, 108 k-points, light settings) to 6.8 min (56 atoms, 128 k-points) on 16 vCPUs, summing to 32 min.", "r²SCAN relaxation (28 atoms, 96 k-points, spin-polarised, 5 steps): 1.9 min on 16 vCPUs (Intel Xeon).", "r²SCAN single point with band energies, 2 runs (56 atoms, 128 k-points, bands at 62 k-points, spin-polarised): 4.9 to 6.2 min each on 16 vCPUs (Intel Xeon).", "Together these used 12 vCPU-hours."]}}